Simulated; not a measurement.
{"formula": "C32H28CuN4O8", "space_group": "P-1", "property": "effective masses", "method": {"name": "r²SCAN+rVV10 without spin–orbit coupling or phonons, as the bare bands' conductivity masses, averaged over each edge's carriers at 300 K", "program": "The DFT code and BoltzTraP2 26.3.1"}, "notes": ["A carrier's mass is the harmonic mean over directions.", "The distance to the next band is the least at one k-point, among the states within 0.1 eV of the edge.", "A density-of-states mass is that of one band with both spins which would hold as many carriers.", "The moments are held in their order, which a real crystal may have lost at 300 K. Another order, even of nearly the same energy, can halve or double a heavy mass.", "Values are capped at 50 mₑ. A heavier mass is only rough, and the interpolation's noise can make it far too light.", "Coordinates of k are in the reciprocal axes of the conventional cell.", "The remaining notes are on the crystal's structure and ground state.", "Without a U, the gap in r²SCAN+rVV10 of a compound with moments on an open d shell can be several times too narrow.", "r²SCAN+rVV10 can choose the wrong magnetic order, or give one to a crystal that really has none."], "caution": "Some of these results are doubtful; see the notes after them.", "structure": {"cell": {"a": 6.333, "b": 8.375, "c": 12.777, "alpha": 86.66, "beta": 89.1, "gamma": 84.16}, "sites": [["N", "2i", 0.1557, 0.9052, 0.1301], ["N", "2i", 0.2413, 0.9076, 0.912], ["H", "2i", -0.0231, 0.4593, 0.877], ["H", "2i", 0.0699, 0.3838, 0.2957], ["H", "2i", 0.0747, 0.427, 0.689], ["H", "2i", 0.1012, 0.6397, 0.876], ["H", "2i", 0.1239, 0.1891, 0.4317], ["H", "2i", 0.208, 0.4564, 0.4941], ["H", "2i", 0.2077, 0.6052, 0.6862], ["H", "2i", 0.2226, 0.8277, 0.3876], ["H", "2i", 0.2902, 0.2935, 0.1389], ["H", "2i", 0.383, 0.1047, 0.468], ["H", "2i", 0.395, 0.3902, 0.3979], ["H", "2i", 0.4637, 0.3669, 0.5315], ["H", "2i", 0.4488, 0.2892, 0.7292], ["H", "2i", 0.497, 0.1686, 0.3105], ["Cu", "1a", 0, 0, 0], ["C", "2i", 0.0837, 0.9138, 0.2312], ["C", "2i", 0.0794, 0.5435, 0.7227], ["C", "2i", 0.1093, 0.007, 0.7381], ["C", "2i", 0.1012, 0.5248, 0.8402], ["C", "2i", 0.171, 0.0185, 0.6247], ["C", "2i", 0.2385, 0.8344, 0.3032], ["C", "2i", 0.2565, 0.1988, 0.4836], ["C", "2i", 0.257, 0.9211, 0.8049], ["C", "2i", 0.3061, 0.3098, 0.9337], ["C", "2i", 0.3345, 0.3629, 0.4767], ["C", "2i", 0.3503, 0.8177, 0.136], ["C", "2i", 0.4048, 0.7758, 0.2441], ["C", "2i", 0.4255, 0.8207, 0.9453], ["C", "2i", 0.4426, 0.2242, 0.1433], ["C", "2i", 0.4534, 0.8391, 0.77], ["C", "2i", 0.4788, 0.778, 0.0496], ["O", "2i", 0.1479, 0.2712, 0.9797], ["O", "2i", 0.1822, 0.1712, 0.5907], ["O", "2i", 0.2138, 0.9048, 0.5707], ["O", "2i", 0.3058, 0.4359, 0.865]], "relaxed_in": "r²SCAN+rVV10", "starting_structure": "a measured one from the Crystallography Open Database"}, "values": {"electron_mass_mₑ": 4.8, "electron_masses_by_direction_mₑ": {"at 3° from a": 1.7, "at 3° from b": 32, "normal to the ab plane": "over 50"}, "electron_density_of_states_mass_mₑ": 4.6, "effective_density_of_conduction_states_at_300_K_per_cm3": 2.5e+20, "conduction_bottom_at": "zone-boundary point k = (0.5, 0.5, 0.5)", "distance_to_the_next_conduction_band_of_its_spin_eV": 0.1, "distance_to_the_conduction_bottom_of_the_other_spin_eV": 0.02, "hole_mass_mₑ": "over 50", "hole_masses_by_direction_mₑ": {"at 2° from a": "over 50", "at 4° from the normal to the ac plane": "over 50", "at 4° from c": "over 50"}, "hole_density_of_states_mass_mₑ": 14, "effective_density_of_valence_states_at_300_K_per_cm3": 1.3e+21, "valence_top_at": "Γ", "distance_to_the_next_valence_band_of_its_spin_eV": 0.08, "distance_to_the_valence_top_of_the_other_spin_eV": 0.1}, "ground_state": {"method": "r²SCAN+rVV10", "program": "dft", "energy_above_hull_meV_per_atom": 224, "magnetic_order": "ferromagnetic", "kind_of_order_is_decided_in_this_method": false}, "notes_on_the_results": {"notes": ["Electrons, whose edge lies at the zone-boundary point k = (0.5, 0.5, 0.5): 1.69 mₑ at 3° from a, 31.8 at 3° from b and 190 normal to the ab plane, with a harmonic mean of 4.77. Their density-of-states mass, that of one band with both spins which would hold as many carriers as all their valleys do, is 4.61 mₑ. At the edge's own wavevector, the next band of its spin lies 0.22 eV higher. Among the states within 0.1 eV of the edge, that vertical distance falls to about 0.10 eV. The other spin's edge lies about 0.02 eV higher.", "The valence band comes within 0.02 eV of its top at the zone-boundary point k = (0.5, 0.5, 0.5) too.", "Holes, whose edge lies at Γ: 180 mₑ at 2° from a, 2700 at 4° from the normal to the ac plane and 4100 at 4° from c, with a harmonic mean of 480. Their band comes within 0.02 eV of that edge at the zone-boundary point k = (0.5, 0.5, 0.5), where the gap counts as direct. Their density-of-states mass, that of one band with both spins which would hold as many carriers as all their valleys do, is 13.9 mₑ. At the edge's own wavevector, the next band of its spin lies 0.11 eV lower. Among the states within 0.1 eV of the edge, that vertical distance falls to about 0.08 eV. The other spin's edge lies about 0.10 eV lower.", "HSE06 puts the valence top at zone-boundary point k = (0, 0.5, 0), so the holes' masses may differ from these.", "The remaining notes are on the crystal's structure and ground state.", "Its volume ends 5% smaller than in the measured structure from which it began. The calculation leaves out thermal and zero-point expansion.", "The magnetic order is undecided, since the lowest states are too close to rank with confidence."], "on_the_method": {"known_error": "We have no test on magnets or on crystals of molecules or on bands as narrow as its electrons' and holes', whose masses depend strongly on the functional, and whose real carriers often hop as small polarons."}}, "run_times": {"this_property": ["r²SCAN+rVV10 single point with band energies, 6 runs (73 atoms, 72 k-points, spin-polarised): from 50 s (bands at 1 k-point) to 7.1 min (bands at 320 k-points) on 16 vCPUs, summing to 17 min.", "BoltzTraP2, band interpolation and Boltzmann transport (73 atoms, 10 bands, 508 irreducible k-points): 7 s on 4 vCPUs (AMD EPYC).", "Together these used 4.5 vCPU-hours."]}}